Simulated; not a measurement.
{"formula": "SrH2", "space_group": "Pnma", "property": "relaxed structure and ground state", "method": {"name": "HSEsol", "program": "dft", "in_general": "The crystal is relaxed with density functional theory in a plane-wave PAW code, using HSEsol, a hybrid of PBEsol with a quarter of exact exchange at short range, with spin. DFT starts from a learned potential's guess (PET-MAD or PET-OMat) where that lies near the starting structure, and from the starting structure too where the guess goes far. A few collinear magnetic orders are tried wherever a moment survives, and the relaxation keeps the starting symmetry unless such an order lowers it. All this is at 0 K, for perfectly ordered crystals, without zero-point energy, spin–orbit coupling, a Hubbard U or long-range dispersion forces. Here r²SCAN relaxes each crystal first and searches its magnetic orders. HSEsol then relaxes it again on a coarser k-mesh, and its energy is corrected to the usual mesh by the change that r²SCAN shows between the two. In HSE06, where we tested it, that leaves an error of about 2 meV per atom in an insulator, and up to 20 in a metal. Where both functionals give a crystal no moments and a gap of over 0.15 eV, and r²SCAN shows that the coarser mesh displaces its structure, that is corrected in the same way.", "caveats": ["HSEsol keeps HSE06's screening length, which HSE06's authors chose partly by its agreement with 13 solids' measured band gaps, and this crystal may have been among them."]}, "values": {"volume_Å3_per_atom": 14.34, "density_g_per_cm3": 3.46, "formation_energy_eV_per_atom": -0.651, "band_gap_eV": 3.94, "least_direct_gap_eV": 4.77, "magnetic_order": "none"}, "structure": {"cell": {"a": 6.262, "b": 3.81, "c": 7.212}, "sites": [["Sr", "4c", 0.2393, 0.25, 0.1112], ["H", "4c", 0.3541, 0.25, 0.4279], ["H", "4c", 0.4737, 0.25, 0.8196]], "relaxed_in": "HSEsol", "starting_structure": "a measured one, of the deuterated compound, from the Crystallography Open Database", "before_relaxation": {"space_group": "Pnma", "cell": {"a": 6.361, "b": 3.857, "c": 7.303}, "sites": [["Sr", "4c", 0.2393, 0.25, 0.1105], ["H", "4c", 0.37, 0.25, 0.42], ["H", "4c", 0.45, 0.25, 0.83]]}}, "measured": ["Measured at 293 K: a = 6.361 Å, b = 3.857 Å and c = 7.303 Å (European Journal of Solid State and Inorganic Chemistry 33, 453, 1996; COD 4030810). That crystal had deuterium in place of hydrogen. The relaxed volume is 4.0% smaller. In the measured cell, the relaxed fractional coordinates put every atom but H within 0.01 Å of its measured place, and every H within 0.17 Å."], "notes_on_the_results": {"notes": ["Relaxed SrH₂: space group Pnma, 12 atoms in the primitive cell, 14.34 Å³ per atom, 3.46 g/cm³", "Neighbours: Sr has 9 H at 2.39 to 2.77 Å. H1 has 4 Sr (3 at 2.39 and 1 at 2.43 Å). H2 has 5 Sr (1 at 2.56, 2 at 2.67 and 2 at 2.77 Å). The shortest Sr–Sr distance is 3.72 Å.", "DFT ends in this structure both from the starting structure and from a learned potential's guess. Those two relaxations were in r²SCAN, from whose result HSEsol went on.", "Formation energy: −0.651 eV per atom, from fcc Sr (space group Fm-3m, ferromagnetic in the lowest state that our search found in HSEsol, unlike the real metal) and H₂ molecules.", "Magnetism: no moments.", "r²SCAN had relaxed the crystal to 14.84 Å³ per atom.", "Band gap (HSEsol): 3.94 eV, indirect, from Γ to a point near k = (0.46, 0.36, 0). The least direct gap is 4.77 eV, at a point near k = (0, 0, 0.27). On this structure r²SCAN's gap is 3.60 eV, and its least direct gap is 4.36 eV. Here k is in the reciprocal axes of the conventional cell."]}, "run_times": {"this_calculation": ["r²SCAN single point, 5 runs (12 atoms): from 4 s (24 k-points) to 8 s (224 k-points) on 4 vCPUs, summing to 32 s.", "r²SCAN relaxation, 2 runs (12 atoms): 7 s (45 k-points, 4 steps) and 8 s (54 k-points, 5 steps) on 4 vCPUs (AMD EPYC).", "HSEsol relaxation (12 atoms, 24 k-points, 6 steps): 1.8 min on 16 vCPUs (AMD EPYC).", "r²SCAN single point with band energies, 2 runs (12 atoms, 48 k-points): 5 s (bands at 31 k-points) and 9 s (bands at 88 k-points) on 4 vCPUs (Intel Xeon).", "HSEsol single point with band energies (12 atoms, 45 k-points, bands at 3 k-points): 24 s on 16 vCPUs (AMD EPYC).", "Together these used 40 vCPU-minutes."]}}